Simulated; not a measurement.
{"formula": "SnNb4Se8", "space_group": "C2/m", "property": "band gap", "method": {"name": "HSE06, without phonons or spin–orbit coupling, but for the values that name the coupling", "program": "dft", "known_error": "In our tests HSE06 closed several narrow gaps, of up to 0.3 eV, and an optical one of 0.75 eV. A zero can also be false where the real crystal has a lower symmetry."}, "notes": ["The calculation keeps the crystal's symmetry, so it could miss a gap that needs orbitals or charges to order, or atoms to pair."], "values": {"band_gap_eV": 0.0, "band_gap_with_spin_orbit_eV": 0.0}, "structure": {"cell": {"a": 28.335, "b": 3.503, "c": 6.035, "beta": 102.27}, "sites": [["Sn", "2a", 0, 0, 0], ["Nb", "4i", 0.137, 0, 0.1265], ["Nb", "4i", 0.3631, 0, 0.3518], ["Se", "4i", 0.0752, 0, 0.7363], ["Se", "4i", 0.1969, 0, 0.8632], ["Se", "4i", 0.3053, 0, 0.6369], ["Se", "4i", 0.4221, 0, 0.7505]], "relaxed_in": "r²SCAN+rVV10", "starting_structure": "a calculated one, made by putting other elements into a structure from the Materials Project or the Crystallography Open Database and relaxing it with the learned potential PET-OMat"}, "ground_state": {"method": "r²SCAN+rVV10", "program": "dft", "energy_above_hull_meV_per_atom": 24, "band_gap_eV": 0.0, "band_gap_with_spin_orbit_eV": 0.0, "magnetic_order": "none"}, "notes_on_the_results": {"notes": ["When HSE06 is made self-consistent with spin–orbit coupling, there is still no gap."]}, "run_times": {"this_property": ["HSE06 single point with band energies (13 atoms, 64 k-points, bands at 10 k-points): 53 s on 16 vCPUs (AMD EPYC).", "HSE06 single point (13 atoms, 64 k-points): 37 s on 16 vCPUs (AMD EPYC).", "r²SCAN+SOC single point with band energies (13 atoms, 100 k-points, with a search for the band edges over many further k-points): 36 s on 16 vCPUs (AMD EPYC).", "HSE06+SOC single point with band energies (13 atoms, 64 k-points, bands at 3 k-points): 9.9 min on 16 vCPUs (AMD EPYC).", "r²SCAN single point (13 atoms, 49 k-points): 16 s on 4 vCPUs (AMD EPYC).", "r²SCAN single point (13 atoms, 320 k-points): 22 s on 16 vCPUs (AMD EPYC).", "r²SCAN single point with band energies (13 atoms, 192 k-points, bands at 214 k-points): 31 s on 16 vCPUs (AMD EPYC).", "Together these used 3.5 vCPU-hours."]}}